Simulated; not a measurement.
{"formula": "Ba2CuGe2Si", "space_group": "Fmmm", "property": "optical response and colour of a metal", "method": {"name": "r²SCAN", "program": "dft", "known_error": "In our tests on 21 metals, its reflectance near 633 nm missed the measured one by 4 percentage points in the median, but by 19 to 28 in copper, TiN and AuAl₂, and in an earlier test by 38 in VN."}, "notes": ["The spectrum is that of independent particles, without local fields or spin–orbit coupling. The free electrons' damping isn't calculated, but taken as 0.1 eV. The transitions between bands are smeared by 0.1 eV, and their lifetimes, which would smooth peaks and dips, are left out.", "A reflectance is a flat surface's at normal incidence, and the colour is that of its mirror reflection in daylight. They and ε are means over polarisations. The film is free-standing and has that mean ε, and the sunlight is AM1.5G. The sphere is far smaller than the wavelength, and a value for a range is a mean over photon energy. The dip is the lowest clear local minimum from 390 to 750 nm, and its place is only rough."], "caution": "Some of these results are doubtful; see the notes after them.", "values": {"unscreened_plasma_energy_of_free_electrons_eV": null, "polarisation_of_plasmon_and_onset": "none, as they are those of the mean ε", "lowest_plasmon_eV": null, "interband_onset_eV": null, "reflectance_percent": {"450 nm": 39, "550 nm": 43, "633 nm": 42, "650 nm": 42}, "permittivity_at_633_nm": {"ε1": 7.5, "ε2": 14}, "dip_in_reflectance": {"wavelength_nm": 450, "reflectance_percent": 39}, "interband_ε2": {"0.5 eV": 17, "0.75 eV": 24, "1 eV": 15, "1.25 eV": 12, "1.5 eV": 16, "2 eV": 14, "3 eV": 13, "5 eV": 7.2}, "colour_CIELAB": {"L*": 71, "a*": -1, "b*": 3, "C*": 4}, "sunlight_absorbed_by_an_opaque_piece_percent": 58, "daylight_through_a_10_nm_film_percent": 32, "width_of_hyperbolic_range_eV": 0.0, "absorption_of_a_small_sphere_in_water_um2_per_um3": {"400 to 700 nm": 12, "700 to 1350 nm": 5.2}, "mean_interband_ε2_from_800_to_2500_nm": 17}, "structure": {"cell": {"a": 8.505, "b": 10.029, "c": 14.743}, "sites": [["Ba", "8f", 0.25, 0.25, 0.25], ["Ba", "8h", 0, 0.2442, 0], ["Cu", "8i", 0, 0, 0.3282], ["Ge", "16n", 0.2466, 0, 0.4142], ["Si", "8i", 0, 0, 0.1677]], "relaxed_in": "r²SCAN", "starting_structure": "a calculated one from the Open Quantum Materials Database"}, "ground_state": {"method": "r²SCAN", "program": "dft", "energy_above_hull_meV_per_atom": 3, "magnetic_order": "none"}, "notes_on_the_results": {"notes": ["In this method it is a semimetal, whose few free carriers depend on how the Fermi level is smeared. Their plasma energy comes out about 1.1 eV (1.3 along a, 1.0 along b and 1.0 along c), which is too rough to count as a value, and the plasmon gets none either.", "Up to 8 eV, the mean ε₂ of the transitions between bands has local peaks of 24 at 0.7 eV and 16 at 1.6 eV. It is already over 1 at 0.3 eV, the lowest energy that is looked at, so no onset is given.", "At 633 nm, by axis, ε is 6.2 + 20i along a, 9.0 + 4.5i along b and 7.4 + 19i along c. Depending on the polarisation, it reflects 49% along a, 28% along b and 48% along c, a contrast of 21 points.", "The absorption of a small sphere of it in water has no strong, clear peak between 0.5 and 5 eV, but rises to 67 μm² per μm³ by 5 eV. The sphere's plasmon needs ε₁ near −3.5 and a small ε₂.", "From 3.15 eV to 5.95 eV, ε₁ is negative for one polarisation and positive for another. But to count as hyperbolic it has to be larger in size than ε₂ in both, and no such range is 0.05 eV wide. Within that stretch it comes nearest at 4.82 eV, where ε is −2.7 + 8.0i along a, 3.8 + 8.7i along b and −2.9 + 6.6i along c."]}, "run_times": {"this_property": ["r²SCAN single point with independent-particle optics (12 atoms, 192 k-points, 48-point k-mesh for the optics, 179 bands, k·p interpolation between the k-points): 2.4 min on 4 vCPUs (AMD EPYC)."]}}